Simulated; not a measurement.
{"formula": "Cs2MnV2O6Cl2", "space_group": "Cmm2", "property": "band gap and magnetic moments under pressure", "method": {"name": "r²SCAN+U (U = 1.7 eV on Mn and 1 eV on V), from cells of slightly less and more volume with the shape and atoms relaxed, at 0 K", "program": "dft", "known_error": "In our tests of r²SCAN on nine mostly stiff crystals without moments, the gap's dE/d ln V was on average 1.0 eV from the measured one and its dE/dP 7 meV per GPa, though a soft crystal's error per GPa can be many times that, and those tests say nothing of a magnet's slopes."}, "notes": ["The remaining notes are on the crystal's structure and ground state.", "In our tests on oxides of divalent Mn or Ni, the gap in r²SCAN with a U was mostly too narrow, by up to 1.8 eV.", "r²SCAN+U can choose the wrong magnetic order, or give one to a crystal that really has none."], "caution": "Some of these results are doubtful; see the notes after them.", "structure": {"cell": {"a": 5.584, "b": 17.832, "c": 5.52}, "sites": [["Cs", "4e", 0, 0.3717, 0], ["Mn", "2a", 0, 0, 0.4777], ["V", "4e", 0, 0.1988, 0.4928], ["O", "4c", 0.25, 0.25, 0.3769], ["O", "4e", 0, 0.1104, 0.3913], ["O", "4e", 0, 0.2006, 0.7856], ["Cl", "2a", 0, 0, 0.9203], ["Cl", "2b", 0, 0.5, 0.4769]], "relaxed_in": "r²SCAN+U (U = 1.7 eV on Mn and 1 eV on V)", "starting_structure": "a calculated one from the Materials Project"}, "values": {"gap_slope_with_pressure_meV_per_GPa": -83.0, "gap_slope_with_log_volume_eV": 1.24, "least_direct_gap_slope_with_log_volume_eV": 1.2, "log_moment_slope_with_log_volume": 0.11, "hydrostatic_bulk_modulus_GPa": 14.9}, "ground_state": {"method": "r²SCAN+U", "program": "dft", "energy_above_hull_meV_per_atom": 4, "band_gap_eV": 2.26, "magnetic_order": "antiferromagnetic"}, "notes_on_the_results": {"notes": ["With 2% less and more volume (steps of 0.02 in ln V), and the shape and atoms relaxed, in the same magnetic order, the pressure changes by +0.30 and −0.29 GPa, which is a bulk modulus of 14.9 GPa. Each 1% of volume changes a by 0.02%, b by −0.23% and c by 1.21%.", "The r²SCAN+U gap changes by −24 meV when squeezed and by +25 meV when stretched, so dE/d ln V is 1.24 eV and dE/dP is −83.0 meV per GPa.", "The least direct gap changes by −22 meV when squeezed and by +26 meV when stretched, so its dE/d ln V is 1.20 eV and its dE/dP is −80.8 meV per GPa.", "The integral of the spin density's size, which is 0.38 μB per atom, changes by −0.25% when squeezed and by +0.19% when stretched, so d ln m/d ln V is 0.11.", "Its elastic constants didn't settle whether the structure is mechanically stable, and these results are for it with its symmetry kept."]}, "run_times": {"this_property": ["r²SCAN+U relaxation in a fixed cell, 7 runs (26 atoms, 75 k-points, spin-polarised): from 93 s (5 steps) to 2.0 min (6 steps) on 16 vCPUs (AMD EPYC), summing to 12 min.", "r²SCAN+U single point with band energies, 3 runs (26 atoms, 75 k-points, bands at 52 k-points, spin-polarised): 70 to 84 s each on 16 vCPUs (AMD EPYC), summing to 3.9 min.", "Together these used 4.4 vCPU-hours."]}}